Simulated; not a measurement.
{"material": "amorphous SiO₂/largely crystalline HfO₂ with an oxide layer of 75% La and 25% Mg", "family": "dipole layers between amorphous silica and largely crystalline hafnia", "design": {"dopant": "La", "codopant": "Mg", "share": 25}, "added_cations_1e14_per_cm2": {"La": 5.44, "Mg": 1.81}, "method": "Learned potentials made this structure. NEP89 quenched the two films, and PET-MAD relaxed them, and then, with every mass set to 25 u, melted the middle of the stack at 5000 K, held it at 3200 K for 4.5 ps, cooled it to 1400 K in 9 ps and then to 100 K, and relaxed it. r²SCAN at 500 eV (PAW, Γ point, dipole correction) then relaxed it for up to 12 steps, towards 0.12 eV/Å. Atoms tagged 0 stayed where the potentials put them, and those tagged 2 moved as one body. The undoped stacks' and crystalline oxides' values were calculated beforehand in the DFT code, with the same PAW files. A threshold shift is the vacuum step of a blank, which is the same stack with a layer of HfO₂, less this stack's.", "check_against_measurements": "This method missed its check: for six elements, differences between mean shifts were 0.32 V off, where 0.25 was allowed and predicting no change gives 0.44. That supports a large change's direction, and not its size. The other quantities are unchecked.", "limits": "There is no silicon channel, gate metal or fixed charge, and the layer was put at the interface by hand. The potentials have no explicit long-range electrostatics. PET-MAD's energies favour large dipoles more than r²SCAN's do, so it probably exaggerates differences between layers. The slab's free faces can set its gap. The melt's height is fixed by an assumed volume for each oxide, which the added thickness mostly repeats.", "note": "This is one small glass. Its step scatters from glass to glass by 0.6 to 1.2 V, depending on the layer, so only the mean of many is a prediction. A state's shares are as the DFT code divides it among the atoms, and another division would give other shares.", "zero_of_the_shifts": "The blank only adds HfO₂ to HfO₂, which should shift nothing, yet its vacuum step lies 0.26 ± 0.05 V from that of the stack with no layer, for an unknown cause. So the zero of these shifts is unsure by about that much, and those from the blank were mostly more negative than the measured ones.", "threshold_shift_of_all_cells_V": {"mean": -0.544, "standard_error": 0.069, "cells": 126, "mean_from_the_stack_with_no_layer": -0.279}, "r2SCAN": {"vacuum_step_hafnia_less_silica_eV": 0.086, "slab_gap_eV": 4.069, "highest_filled_state_shares": {"O": 0.94, "Si": 0.0, "Hf": 0.04, "La": 0.02, "Mg": 0.0}, "lowest_empty_state_shares": {"O": 0.66, "Si": 0.2, "Hf": 0.0, "La": 0.13, "Mg": 0.01}, "threshold_shift_V": -0.86, "largest_force_left_eV_per_angstrom": 0.229, "dopants": {"La": {"effective_coordination_number": 4.92, "oxygen_bond_angstrom": 2.389, "share_of_its_oxygens_on_Si": 0.56, "share_of_its_oxygens_on_Hf": 0.52}, "Mg": {"effective_coordination_number": 4.15, "oxygen_bond_angstrom": 1.982, "share_of_its_oxygens_on_Si": 0.56, "share_of_its_oxygens_on_Hf": 0.33}}, "Si_O_Si_bridges": 41, "oxygens_on_one_Si": 14, "O_O_bonds": 0}, "structure_from_the_learned_potentials": {"cell_angstrom": [10.5, 10.5, 29.0], "elements": "O O O O O O Si O O O O Si O Si O O O O O O Si Si O O O Si O O Si Si O O Si O O O Si Si O O O Si O Si O Si O O O O O Si Si Si O O Si Si O Si O Si O Si O O O Si O O O Si O O O Hf O O O Hf Hf Hf O O O Hf Hf O O O O O O O O O O O Hf O O Hf O Hf O Hf O O Hf Hf O O Hf O O Hf Hf Hf O O O O O Hf Hf Hf O O O O O O Hf O O O Hf Hf O O Hf Hf O O O La La O O O Mg O La O O O Mg La O O La La O", "tags": "1000110101101101010001000110101111010011010010111001100011011011001000101211222212112122121222211111122121122121211221122221211112122112111222121111111111111111111", "positions_angstrom": [[0.518, 8.326, 12.812], [0.661, 9.747, 8.05], [6.392, 0.08, 5.785], [7.056, 6.276, 7.675], [7.924, 10.087, 10.356], [6.516, 4.995, 9.804], [3.548, 4.322, 8.297], [6.791, 1.167, 12.046], [1.014, 5.761, 5.427], [2.78, 8.051, 8.915], [9.455, 1.02, 11.721], [2.032, 4.522, 5.726], [7.207, 7.683, 10.396], [7.622, 8.872, 9.389], [0.21, 8.219, 5.932], [8.728, 2.295, 9.432], [8.786, 9.761, 6.775], [3.345, 5.435, 9.433], [6.623, 9.384, 8.2], [3.448, 2.837, 8.944], [7.683, 5.137, 8.606], [8.047, 0.173, 11.863], [4.848, 4.446, 7.328], [6.923, 8.059, 5.85], [3.56, 4.6, 5.074], [9.796, 6.908, 9.148], [9.289, 4.929, 14.0], [0.083, 6.417, 7.839], [1.981, 9.498, 9.009], [8.781, 2.547, 7.8], [8.955, 8.219, 8.728], [6.83, 5.965, 12.197], [3.353, 6.935, 10.004], [4.862, 7.075, 10.53], [0.452, 0.403, 5.672], [6.011, 3.191, 13.433], [10.4, 6.648, 6.228], [6.131, 1.59, 6.353], [0.082, 7.269, 10.498], [2.568, 0.892, 14.343], [1.228, 3.154, 5.277], [9.648, 3.364, 13.543], [7.602, 1.926, 6.912], [0.953, 1.858, 6.238], [0.699, 2.974, 13.594], [5.069, 4.354, 5.721], [8.859, 5.684, 9.604], [8.226, 9.591, 13.032], [8.989, 7.063, 15.313], [2.431, 1.623, 6.848], [10.278, 2.245, 7.292], [5.503, 1.752, 12.892], [9.664, 2.369, 10.788], [3.51, 1.493, 8.04], [5.62, 2.829, 5.401], [5.017, 1.381, 7.506], [3.939, 0.992, 15.197], [9.182, 5.459, 15.624], [8.871, 6.285, 5.742], [6.3, 6.394, 10.749], [1.494, 9.54, 10.597], [7.275, 6.494, 6.083], [3.993, 10.395, 16.374], [1.158, 8.11, 11.398], [2.263, 4.556, 7.338], [8.531, 4.134, 7.668], [9.038, 3.49, 11.908], [10.399, 9.663, 6.605], [6.222, 5.468, 5.328], [3.064, 0.186, 8.849], [2.476, 7.168, 11.343], [7.186, 9.444, 6.664], [7.428, 1.472, 20.246], [4.015, 10.264, 23.913], [3.973, 9.254, 19.976], [9.256, 8.159, 19.805], [9.251, 2.617, 21.912], [7.511, 7.824, 23.868], [7.517, 10.266, 23.916], [5.762, 3.865, 23.496], [5.755, 2.879, 19.783], [7.514, 1.206, 22.391], [5.276, 0.823, 14.228], [0.58, 4.031, 20.068], [4.013, 2.571, 23.863], [0.53, 0.415, 18.502], [4.017, 6.451, 22.39], [9.264, 0.087, 22.102], [2.366, 1.73, 18.26], [4.012, 5.014, 23.921], [9.353, 9.517, 17.95], [2.257, 2.611, 21.911], [0.518, 5.011, 23.926], [9.259, 7.865, 21.91], [5.766, 0.088, 22.099], [2.228, 4.462, 18.146], [4.075, 4.039, 19.905], [9.175, 6.817, 18.234], [2.334, 2.997, 19.824], [7.568, 6.712, 20.264], [0.59, 1.518, 20.236], [5.767, 9.116, 23.488], [5.76, 2.614, 21.908], [4.192, 5.539, 18.284], [7.512, 5.016, 23.925], [9.267, 2.917, 19.868], [7.445, 4.024, 20.027], [0.507, 2.569, 23.866], [9.261, 3.866, 23.5], [5.774, 8.172, 19.75], [5.766, 5.335, 22.106], [4.054, 1.48, 20.239], [7.514, 6.454, 22.396], [5.907, 6.774, 18.313], [5.774, 9.587, 18.278], [2.268, 9.113, 23.489], [0.518, 6.448, 22.393], [7.514, 0.275, 18.462], [0.443, 9.332, 19.993], [2.273, 7.86, 21.904], [7.507, 2.572, 23.869], [4.021, 7.822, 23.861], [9.266, 5.338, 22.114], [2.138, 8.189, 19.738], [4.014, 1.202, 22.388], [0.45, 5.471, 18.565], [0.492, 6.722, 20.272], [7.581, 9.254, 19.939], [0.532, 8.973, 15.639], [0.523, 7.819, 23.86], [7.844, 4.887, 16.322], [2.266, 5.333, 22.103], [9.265, 9.117, 23.494], [5.83, 4.235, 18.013], [9.23, 1.511, 18.489], [0.516, 10.26, 23.919], [7.526, 5.442, 18.545], [4.065, 0.237, 18.533], [9.281, 4.303, 18.402], [2.262, 0.085, 22.1], [0.513, 1.201, 22.393], [2.264, 3.864, 23.496], [5.776, 1.612, 18.2], [5.767, 7.863, 21.904], [0.124, 5.166, 16.319], [1.75, 3.045, 16.136], [8.886, 7.384, 13.044], [8.707, 2.415, 14.412], [4.189, 1.797, 11.98], [2.263, 9.659, 18.207], [10.023, 7.93, 16.862], [3.812, 6.744, 19.942], [9.462, 0.207, 15.283], [1.377, 7.279, 17.984], [0.477, 1.265, 16.567], [0.706, 2.559, 10.569], [7.149, 4.068, 12.219], [2.602, 8.353, 16.136], [7.583, 0.74, 16.449], [4.063, 2.505, 15.809], [2.004, 1.42, 12.147], [6.548, 2.77, 16.003], [3.638, 6.375, 16.619]]}, "structure_after_r2SCAN": {"cell_angstrom": [10.5, 10.5, 29.0], "elements": "O O O O O O Si O O O O Si O Si O O O O O O Si Si O O O Si O O Si Si O O Si O O O Si Si O O O Si O Si O Si O O O O O Si Si Si O O Si Si O Si O Si O Si O O O Si O O O Si O O O Hf O O O Hf Hf Hf O O O Hf Hf O O O O O O O O O O O Hf O O Hf O Hf O Hf O O Hf Hf O O Hf O O Hf Hf Hf O O O O O Hf Hf Hf O O O O O O Hf O O O Hf Hf O O Hf Hf O O O La La O O O Mg O La O O O Mg La O O La La O", "tags": "1000110101101101010001000110101111010011010010111001100011011011001000101211222212112122121222211111122121122121211221122221211112122112111222121111111111111111111", "positions_angstrom": [[0.719, 8.162, 12.862], [0.661, 9.747, 8.05], [6.392, 0.08, 5.785], [7.056, 6.276, 7.675], [7.7, 10.09, 10.371], [6.498, 5.006, 9.746], [3.548, 4.322, 8.297], [6.478, 0.985, 12.179], [1.014, 5.761, 5.427], [2.724, 8.048, 8.818], [9.2, 1.017, 11.708], [2.032, 4.522, 5.726], [7.282, 7.614, 10.414], [7.593, 8.836, 9.416], [0.21, 8.219, 5.932], [8.553, 2.24, 9.384], [8.786, 9.761, 6.775], [3.332, 5.427, 9.428], [6.623, 9.384, 8.2], [3.448, 2.837, 8.944], [7.683, 5.137, 8.606], [7.811, 0.138, 11.882], [4.848, 4.446, 7.328], [6.923, 8.059, 5.85], [3.56, 4.6, 5.074], [9.812, 6.906, 9.172], [8.55, 4.714, 13.968], [0.083, 6.417, 7.839], [1.973, 9.498, 9.006], [8.781, 2.547, 7.8], [8.99, 8.256, 8.794], [6.459, 6.002, 12.206], [3.386, 6.968, 9.885], [4.937, 7.207, 10.162], [0.452, 0.403, 5.672], [5.601, 3.066, 13.49], [10.4, 6.648, 6.228], [6.131, 1.59, 6.353], [0.19, 7.215, 10.473], [2.042, 0.347, 14.05], [1.228, 3.154, 5.277], [9.23, 3.234, 13.498], [7.602, 1.926, 6.912], [0.953, 1.858, 6.238], [0.304, 3.034, 13.612], [5.069, 4.354, 5.721], [8.875, 5.674, 9.589], [8.077, 9.549, 13.026], [8.113, 6.786, 15.355], [2.431, 1.623, 6.848], [10.278, 2.245, 7.292], [5.142, 1.635, 12.88], [9.37, 2.381, 10.791], [3.51, 1.493, 8.04], [5.62, 2.829, 5.401], [5.017, 1.381, 7.506], [3.264, 0.745, 15.02], [8.331, 5.203, 15.593], [8.871, 6.285, 5.742], [6.249, 6.391, 10.689], [1.484, 9.505, 10.592], [7.275, 6.494, 6.083], [3.242, 10.255, 16.294], [1.252, 8.04, 11.396], [2.263, 4.556, 7.338], [8.531, 4.134, 7.668], [8.654, 3.43, 11.892], [10.399, 9.663, 6.605], [6.222, 5.468, 5.328], [3.064, 0.186, 8.849], [2.628, 7.199, 11.29], [7.186, 9.444, 6.664], [6.593, 1.377, 20.144], [3.144, 10.164, 23.83], [3.102, 9.143, 19.89], [8.405, 8.03, 19.733], [8.381, 2.518, 21.828], [6.641, 7.724, 23.784], [6.647, 10.167, 23.832], [4.892, 3.765, 23.412], [4.86, 2.79, 19.724], [6.643, 1.107, 22.307], [4.721, 0.725, 14.211], [-0.27, 3.921, 19.977], [3.142, 2.472, 23.779], [-0.308, 0.272, 18.448], [3.147, 6.352, 22.306], [8.394, -0.012, 22.018], [1.51, 1.611, 18.209], [3.141, 4.915, 23.838], [8.528, 9.4, 17.814], [1.387, 2.511, 21.827], [-0.353, 4.911, 23.842], [8.389, 7.765, 21.827], [4.896, -0.011, 22.015], [1.399, 4.358, 18.053], [3.205, 3.961, 19.854], [8.288, 6.682, 18.175], [1.48, 2.899, 19.764], [6.703, 6.613, 20.189], [-0.285, 1.413, 20.162], [4.896, 9.017, 23.404], [4.89, 2.515, 21.824], [3.311, 5.47, 18.208], [6.642, 4.916, 23.842], [8.414, 2.785, 19.783], [6.555, 3.914, 19.951], [-0.363, 2.469, 23.783], [8.391, 3.766, 23.417], [4.931, 8.077, 19.683], [4.895, 5.236, 22.022], [3.185, 1.377, 20.162], [6.644, 6.355, 22.312], [5.044, 6.669, 18.267], [4.937, 9.491, 18.234], [1.398, 9.014, 23.405], [-0.352, 6.349, 22.31], [6.648, 0.184, 18.411], [-0.409, 9.219, 19.901], [1.403, 7.761, 21.82], [6.636, 2.473, 23.785], [3.151, 7.722, 23.778], [8.395, 5.239, 22.03], [1.274, 8.064, 19.624], [3.144, 1.103, 22.305], [-0.41, 5.346, 18.473], [-0.357, 6.613, 20.172], [6.754, 9.15, 19.854], [-0.531, 8.552, 15.212], [-0.348, 7.72, 23.776], [6.991, 4.625, 16.26], [1.395, 5.233, 22.02], [8.395, 9.018, 23.41], [4.917, 4.142, 17.928], [8.423, 1.413, 18.344], [-0.355, 10.16, 23.835], [6.648, 5.326, 18.497], [3.206, 0.115, 18.457], [8.405, 4.204, 18.373], [1.392, -0.015, 22.016], [-0.357, 1.101, 22.309], [1.393, 3.765, 23.412], [4.878, 1.513, 18.146], [4.896, 7.764, 21.82], [-0.728, 4.898, 16.283], [0.923, 2.844, 16.111], [9.022, 7.475, 13.355], [8.361, 2.196, 14.329], [3.897, 1.715, 11.887], [1.419, 9.518, 18.077], [9.139, 7.762, 16.793], [2.908, 6.638, 19.849], [8.541, 0.096, 15.34], [0.428, 7.195, 17.832], [-0.18, 0.892, 16.443], [0.405, 2.635, 10.57], [6.876, 4.246, 12.727], [1.731, 8.298, 15.924], [6.655, 0.677, 16.427], [3.161, 2.299, 15.545], [1.696, 1.425, 12.048], [5.59, 2.67, 16.009], [2.781, 6.417, 16.577]]}, "run_times": ["melt and quench of 2 cells with the learned potential PET-MAD, 64 runs (163 atoms): 2,056 to 5,463 s each on 4 vCPUs (AMD EPYC, Intel Xeon).", "r²SCAN relaxation, 126 runs (163 atoms): 130 to 1,142 s each on 16 vCPUs (AMD EPYC, Intel Xeon).", "HSE06 single point, 4 runs (163 atoms): 418 to 1,018 s each on 16 vCPUs (AMD EPYC, Intel Xeon)."]}